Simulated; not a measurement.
{"material": "amorphous SiO₂/largely crystalline HfO₂ with an oxide layer of 75% Ba and 25% Ti", "family": "dipole layers between amorphous silica and largely crystalline hafnia", "design": {"dopant": "Ba", "codopant": "Ti", "share": 25}, "added_cations_1e14_per_cm2": {"Ba": 5.44, "Ti": 1.81}, "method": "Learned potentials made this structure. NEP89 quenched the two films, and PET-MAD relaxed them, and then, with every mass set to 25 u, melted the middle of the stack at 5000 K, held it at 3200 K for 4.5 ps, cooled it to 1400 K in 9 ps and then to 100 K, and relaxed it. r²SCAN at 500 eV (PAW, Γ point, dipole correction) then relaxed it for up to 12 steps, towards 0.12 eV/Å. Atoms tagged 0 stayed where the potentials put them, and those tagged 2 moved as one body. The undoped stacks' and crystalline oxides' values were calculated beforehand in the DFT code, with the same PAW files. A threshold shift is the vacuum step of a blank, which is the same stack with a layer of HfO₂, less this stack's.", "check_against_measurements": "This method missed its check: for six elements, differences between mean shifts were 0.32 V off, where 0.25 was allowed and predicting no change gives 0.44. That supports a large change's direction, and not its size. The other quantities are unchecked. No measured shift was compared for Ba. Measured with Ti alone, in other stacks: about +0.25 V for 1 nm of its oxide (Maeng et al., Applied Physics Letters 96, 082905, 2010).", "limits": "There is no silicon channel, gate metal or fixed charge, and the layer was put at the interface by hand. The potentials have no explicit long-range electrostatics. PET-MAD's energies favour large dipoles more than r²SCAN's do, so it probably exaggerates differences between layers. The slab's free faces can set its gap. The melt's height is fixed by an assumed volume for each oxide, which the added thickness mostly repeats.", "note": "This is one small glass. Its step scatters from glass to glass by 0.6 to 1.2 V, depending on the layer, so only the mean of many is a prediction. A state's shares are as the DFT code divides it among the atoms, and another division would give other shares.", "zero_of_the_shifts": "The blank only adds HfO₂ to HfO₂, which should shift nothing, yet its vacuum step lies 0.26 ± 0.05 V from that of the stack with no layer, for an unknown cause. So the zero of these shifts is unsure by about that much, and those from the blank were mostly more negative than the measured ones.", "threshold_shift_of_all_cells_V": {"mean": -1.033, "standard_error": 0.081, "cells": 127, "mean_from_the_stack_with_no_layer": -0.768}, "r2SCAN": {"vacuum_step_hafnia_less_silica_eV": -0.007, "slab_gap_eV": 3.018, "highest_filled_state_shares": {"Si": 0.0, "O": 0.95, "Hf": 0.05, "Ba": 0.0, "Ti": 0.0}, "lowest_empty_state_shares": {"Si": 0.02, "O": 0.21, "Hf": 0.0, "Ba": 0.01, "Ti": 0.77}, "threshold_shift_V": -1.834, "largest_force_left_eV_per_angstrom": 0.085, "dopants": {"Ba": {"effective_coordination_number": 6.26, "oxygen_bond_angstrom": 2.747, "share_of_its_oxygens_on_Si": 0.5, "share_of_its_oxygens_on_Hf": 0.54}, "Ti": {"effective_coordination_number": 3.62, "oxygen_bond_angstrom": 1.828, "share_of_its_oxygens_on_Si": 0.5, "share_of_its_oxygens_on_Hf": 0.25}}, "Si_O_Si_bridges": 42, "oxygens_on_one_Si": 12, "O_O_bonds": 0}, "structure_from_the_learned_potentials": {"cell_angstrom": [10.5, 10.5, 30.0], "elements": "Si O O O O Si Si O O O Si O Si O O Si Si O Si Si O O O O O O O Si O O Si O O O O O O O Si O Si Si O O Si O Si O O O O Si O O O O Si O O O Si O O Si O O Si O O Si Si Si O O O O Hf O O Hf Hf O O O O O Hf O O O O O Hf O O O Hf O O O O O O Hf O O Hf Hf Hf O O O O O Hf O O Hf Hf Hf O O Hf O O Hf O O O O Hf Hf O O Hf O Hf O Hf Hf O Hf Hf O O Ba Ba O Ba Ti O Ba O Ba Ba O O O O O O Ti", "tags": "111110100100100011010101010011010011110010011010100100100001111001011011112111211211121112121122212211112122121221111112222221212122112222122222111111111111111111", "positions_angstrom": [[6.864, 7.249, 13.965], [7.322, 10.419, 15.69], [1.517, 0.24, 12.547], [0.242, 8.498, 11.48], [7.613, 2.173, 13.801], [1.683, 9.349, 6.181], [7.988, 5.609, 10.289], [3.358, 4.165, 8.777], [4.925, 0.256, 5.938], [7.151, 10.209, 12.435], [9.61, 0.079, 6.365], [5.833, 0.377, 8.405], [4.922, 2.6, 10.931], [0.012, 7.313, 9.057], [5.95, 8.423, 5.609], [5.747, 9.278, 8.675], [7.701, 2.682, 10.071], [4.515, 4.054, 11.534], [7.364, 8.308, 6.453], [7.046, 8.872, 15.776], [2.105, 6.207, 8.024], [3.358, 1.541, 14.228], [8.967, 1.576, 6.187], [8.119, 7.872, 14.921], [4.511, 8.769, 7.73], [5.846, 9.044, 10.291], [7.072, 8.589, 8.036], [4.584, 9.181, 6.136], [5.792, 8.183, 14.844], [1.466, 10.387, 15.135], [1.116, 0.447, 8.486], [5.558, 1.699, 12.094], [8.209, 4.13, 6.877], [3.106, 8.949, 5.458], [6.725, 8.473, 17.301], [9.127, 6.406, 11.141], [8.099, 1.707, 11.264], [4.216, 6.297, 12.504], [8.014, 2.541, 7.109], [8.266, 6.064, 8.778], [7.113, 1.342, 12.55], [0.682, 6.831, 7.653], [0.907, 7.991, 6.574], [2.693, 8.545, 11.598], [7.078, 8.972, 11.39], [1.533, 2.036, 8.471], [1.487, 9.599, 11.416], [8.243, 2.182, 8.681], [1.707, 5.512, 10.634], [2.145, 10.183, 7.493], [6.48, 2.259, 6.702], [1.865, 0.998, 13.99], [10.131, 0.107, 7.923], [10.202, 5.732, 6.997], [0.857, 2.277, 14.11], [7.892, 6.78, 6.284], [8.597, 5.654, 7.228], [3.987, 2.076, 7.511], [8.492, 9.428, 6.046], [8.446, 4.071, 10.49], [9.734, 7.786, 10.444], [4.026, 6.246, 9.959], [6.121, 2.937, 9.88], [5.31, 1.259, 7.142], [0.48, 10.253, 5.487], [3.647, 1.987, 10.137], [3.064, 2.584, 8.709], [1.307, 10.35, 9.976], [8.41, 8.749, 10.454], [2.675, 5.5, 9.344], [4.901, 5.615, 11.196], [1.858, 9.26, 16.278], [3.679, 4.31, 16.838], [3.595, 5.627, 20.735], [1.913, 9.32, 22.728], [2.084, 8.31, 19.308], [7.27, 9.364, 19.085], [0.088, 7.877, 20.702], [8.912, 9.32, 22.727], [3.595, 9.654, 19.056], [1.753, 6.668, 20.389], [3.663, 8.994, 24.541], [5.497, 5.276, 18.868], [6.707, 5.655, 14.105], [0.091, 0.178, 20.88], [1.909, 1.348, 22.527], [0.13, 4.104, 19.276], [1.841, 0.333, 18.992], [4.72, 7.999, 19.312], [5.412, 4.069, 22.727], [3.742, 2.704, 20.515], [8.913, 4.072, 22.73], [5.525, 6.54, 20.427], [3.307, 9.691, 17.005], [3.662, 1.301, 24.481], [0.161, 6.554, 24.492], [3.664, 10.433, 23.01], [7.216, 5.45, 20.924], [7.162, 6.552, 24.486], [1.913, 4.072, 22.726], [9.155, 2.836, 18.563], [7.18, 0.205, 20.837], [3.703, 0.162, 20.851], [5.479, 1.583, 20.307], [0.165, 3.742, 24.54], [9.026, 8.145, 18.8], [5.412, 7.848, 24.117], [0.161, 10.435, 23.011], [7.22, 3.978, 18.423], [7.161, 3.742, 24.542], [5.304, 2.762, 18.529], [0.161, 8.996, 24.54], [8.91, 1.348, 22.53], [1.859, 3.061, 18.849], [3.725, 4.043, 18.792], [0.134, 5.368, 20.911], [5.499, 0.119, 18.816], [8.894, 1.558, 20.337], [8.858, 6.745, 20.369], [8.912, 7.848, 24.118], [8.913, 6.6, 22.533], [3.664, 6.552, 24.489], [5.412, 2.597, 24.116], [5.41, 1.347, 22.531], [0.162, 1.302, 24.483], [1.936, 1.676, 20.431], [7.16, 8.994, 24.541], [1.519, 6.018, 13.269], [5.41, 6.595, 22.533], [0.12, 2.696, 20.722], [8.912, 2.597, 24.116], [1.911, 7.849, 24.121], [8.965, 5.343, 18.881], [7.192, 2.729, 20.22], [0.163, 5.187, 23.018], [5.413, 9.319, 22.725], [3.663, 5.186, 23.016], [7.163, 1.301, 24.488], [0.204, 9.387, 19.271], [7.163, 5.184, 23.015], [1.911, 6.6, 22.536], [1.912, 2.597, 24.113], [7.164, 10.435, 23.014], [3.662, 3.743, 24.541], [2.03, 7.737, 15.817], [10.053, 4.004, 12.774], [10.084, 6.793, 16.57], [7.122, 7.923, 20.456], [9.409, 1.391, 16.105], [2.431, 6.728, 12.001], [7.308, 5.494, 16.851], [5.135, 1.306, 16.221], [6.906, 7.721, 12.419], [3.073, 4.107, 14.393], [4.394, 6.941, 16.787], [9.292, 4.535, 15.165], [8.884, 0.156, 18.841], [7.214, 3.006, 16.599], [6.46, 5.748, 10.777], [0.499, 9.327, 17.212], [1.505, 5.611, 18.713], [7.555, 4.472, 15.45]]}, "structure_after_r2SCAN": {"cell_angstrom": [10.5, 10.5, 30.0], "elements": "Si O O O O Si Si O O O Si O Si O O Si Si O Si Si O O O O O O O Si O O Si O O O O O O O Si O Si Si O O Si O Si O O O O Si O O O O Si O O O Si O O Si O O Si O O Si Si Si O O O O Hf O O Hf Hf O O O O O Hf O O O O O Hf O O O Hf O O O O O O Hf O O Hf Hf Hf O O O O O Hf O O Hf Hf Hf O O Hf O O Hf O O O O Hf Hf O O Hf O Hf O Hf Hf O Hf Hf O O Ba Ba O Ba Ti O Ba O Ba Ba O O O O O O Ti", "tags": "111110100100100011010101010011010011110010011010100100100001111001011011112111211211121112121122212211112122121221111112222221212122112222122222111111111111111111", "positions_angstrom": [[6.869, 7.077, 13.805], [7.218, 10.277, 15.4], [1.486, 0.224, 12.465], [0.207, 8.483, 11.476], [7.519, 2.231, 13.755], [1.683, 9.349, 6.181], [7.962, 5.611, 10.284], [3.358, 4.165, 8.777], [4.925, 0.256, 5.938], [7.161, 10.194, 12.407], [9.61, 0.079, 6.365], [5.833, 0.377, 8.405], [4.903, 2.577, 10.913], [0.012, 7.313, 9.057], [5.95, 8.423, 5.609], [5.747, 9.278, 8.675], [7.67, 2.674, 10.062], [4.512, 4.032, 11.515], [7.364, 8.308, 6.453], [6.947, 8.738, 15.571], [2.105, 6.207, 8.024], [3.297, 1.45, 14.156], [8.967, 1.576, 6.187], [8.071, 7.731, 14.788], [4.511, 8.769, 7.73], [5.833, 9.052, 10.28], [7.072, 8.589, 8.036], [4.584, 9.181, 6.136], [5.736, 7.963, 14.646], [1.307, 10.353, 15.018], [1.116, 0.447, 8.486], [5.521, 1.65, 12.061], [8.209, 4.13, 6.877], [3.106, 8.949, 5.458], [6.537, 8.417, 17.087], [9.107, 6.406, 11.125], [8.065, 1.7, 11.252], [4.18, 6.258, 12.5], [8.014, 2.541, 7.109], [8.266, 6.064, 8.778], [7.076, 1.322, 12.531], [0.682, 6.831, 7.653], [0.907, 7.991, 6.574], [2.663, 8.499, 11.552], [7.083, 8.97, 11.354], [1.533, 2.036, 8.471], [1.464, 9.557, 11.382], [8.243, 2.182, 8.681], [1.697, 5.479, 10.62], [2.145, 10.183, 7.493], [6.48, 2.259, 6.702], [1.792, 0.96, 13.912], [10.131, 0.107, 7.923], [10.202, 5.732, 6.997], [0.823, 2.261, 14.003], [7.892, 6.78, 6.284], [8.597, 5.654, 7.228], [3.987, 2.076, 7.511], [8.492, 9.428, 6.046], [8.396, 4.068, 10.483], [9.71, 7.784, 10.428], [4.015, 6.246, 9.954], [6.09, 2.899, 9.844], [5.31, 1.259, 7.142], [0.48, 10.253, 5.487], [3.615, 1.976, 10.136], [3.064, 2.584, 8.709], [1.297, 10.306, 9.944], [8.408, 8.767, 10.402], [2.675, 5.5, 9.344], [4.881, 5.601, 11.19], [1.675, 9.162, 16.099], [3.465, 4.302, 16.703], [3.356, 5.496, 20.445], [1.676, 9.204, 22.507], [1.882, 8.223, 19.153], [7.064, 9.255, 18.905], [-0.141, 7.768, 20.497], [8.675, 9.204, 22.506], [3.382, 9.552, 18.868], [1.502, 6.555, 20.166], [3.427, 8.878, 24.32], [5.328, 5.183, 18.65], [6.812, 5.476, 13.794], [-0.137, 0.069, 20.662], [1.672, 1.231, 22.306], [-0.11, 3.997, 19.062], [1.622, 0.258, 18.779], [4.518, 7.9, 19.092], [5.176, 3.952, 22.506], [3.542, 2.595, 20.329], [8.676, 3.956, 22.509], [5.308, 6.438, 20.216], [3.117, 9.58, 16.825], [3.425, 1.185, 24.26], [-0.075, 6.437, 24.27], [3.427, 10.317, 22.789], [6.982, 5.335, 20.707], [6.926, 6.436, 24.265], [1.677, 3.956, 22.504], [8.96, 2.707, 18.359], [6.964, 0.087, 20.621], [3.476, 0.058, 20.642], [5.27, 1.47, 20.11], [-0.072, 3.626, 24.319], [8.805, 8.032, 18.607], [5.175, 7.731, 23.896], [-0.075, 10.319, 22.79], [7.015, 3.864, 18.214], [6.924, 3.626, 24.321], [5.092, 2.652, 18.33], [-0.075, 8.879, 24.319], [8.673, 1.232, 22.309], [1.665, 3.031, 18.684], [3.568, 3.95, 18.644], [-0.106, 5.252, 20.695], [5.285, 0.008, 18.619], [8.687, 1.449, 20.13], [8.626, 6.623, 20.162], [8.675, 7.732, 23.896], [8.677, 6.483, 22.312], [3.427, 6.436, 24.268], [5.175, 2.48, 23.895], [5.173, 1.231, 22.309], [-0.075, 1.186, 24.262], [1.722, 1.592, 20.226], [6.924, 8.877, 24.32], [1.446, 5.954, 13.22], [5.173, 6.479, 22.312], [-0.102, 2.592, 20.518], [8.676, 2.48, 23.895], [1.675, 7.733, 23.899], [8.689, 5.216, 18.669], [6.983, 2.612, 20.006], [-0.074, 5.071, 22.796], [5.177, 9.202, 22.503], [3.427, 5.069, 22.794], [6.926, 1.185, 24.266], [-0.012, 9.272, 19.082], [6.926, 5.068, 22.794], [1.674, 6.483, 22.315], [1.676, 2.481, 23.891], [6.927, 10.319, 22.792], [3.426, 3.627, 24.319], [1.859, 7.661, 15.596], [10.007, 3.987, 12.754], [9.968, 6.632, 16.45], [6.899, 7.807, 20.259], [9.311, 1.25, 16.016], [2.391, 6.687, 12.0], [7.062, 5.3, 16.559], [5.035, 1.097, 16.094], [6.927, 7.677, 12.304], [3.024, 3.996, 14.31], [4.233, 6.866, 16.602], [9.214, 4.306, 15.139], [8.671, 0.043, 18.622], [7.05, 2.815, 16.444], [6.422, 5.735, 10.718], [0.312, 9.206, 17.022], [1.121, 5.6, 18.456], [7.453, 4.211, 15.232]]}, "run_times": ["melt and quench of 2 cells with the learned potential PET-MAD, 64 runs (162 atoms): 2,388 to 5,431 s each on 4 vCPUs (AMD EPYC, Intel Xeon).", "r²SCAN relaxation, 127 runs (162 atoms): 102 to 823 s each on 16 vCPUs (AMD EPYC, Intel Xeon).", "HSE06 single point, 4 runs (162 atoms): 502 to 1,070 s each on 16 vCPUs (AMD EPYC, Intel Xeon)."]}